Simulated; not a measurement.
{"formula": "LiTiO2", "space_group": "P-1", "property": "refractive index and optical absorption", "method": {"name": "r²SCAN+U by independent particles, moved to HSE06's gap, without excitons, local fields, phonons or spin–orbit coupling", "program": "dft", "known_error": "We have no test on magnets, and in our tests on 54 other crystals with direct gaps over 1.2 eV, it missed the refractive index measured below the gap by 3% on average."}, "notes": ["In a magnet one shift for all transitions is crude, and those within an ion's own shell, which colour many such crystals, are missing.", "HSE06 can hold up moments and open a false gap in a compound that is really a metal, as many with one d electron or a mixed valence are.", "The onsets share the error of HSE06's gap. In our tests on seven magnetic oxides of Ti or V, HSE06's gap was 0.9 to 2.2 eV wider than the measured one.", "The remaining notes are on the crystal's structure and ground state.", "r²SCAN+U can choose the wrong magnetic order, or give one to a crystal that really has none.", "A U can give moments to a compound with one d electron that really has none, as it does the metal SrVO₃, and VO₂, whose ions really pair.", "With a U, an order of the d orbitals can distort a crystal far more than it really does."], "caution": "The crystal's structure or ground state is in some doubt; see the notes after the results.", "structure": {"cell": {"a": 5.967, "b": 5.972, "c": 5.989, "alpha": 90.05, "beta": 119.78, "gamma": 119.75}, "sites": [["Li", "1a", 0, 0, 0], ["Li", "1b", 0, 0, 0.5], ["Li", "1d", 0.5, 0, 0], ["Li", "1e", 0.5, 0.5, 0], ["Ti", "1c", 0, 0.5, 0], ["Ti", "1f", 0.5, 0, 0.5], ["Ti", "1g", 0, 0.5, 0.5], ["Ti", "1h", 0.5, 0.5, 0.5], ["O", "2i", 0.0051, 0.2691, 0.2418], ["O", "2i", 0.0093, 0.7362, 0.265], ["O", "2i", 0.494, 0.7564, 0.2624], ["O", "2i", 0.4946, 0.7386, 0.7313]], "relaxed_in": "r²SCAN+U (U = 1.4 eV on Ti)", "starting_structure": "a calculated one from the Materials Project"}, "values": {"refractive_index_at_long_wavelengths": 2.2, "electronic_permittivity": 4.84, "refractive_index_at_589_nm": 2.4, "refractive_index_at_589_nm_by_polarisation": {"at 20° from b": 2.3, "at 38° from c": 2.32, "at 21° from a": 2.58}, "birefringence_at_long_wavelengths": 0.103, "birefringence_at_589_nm": 0.288, "abbe_number": null, "onset_of_direct_absorption_at_1_per_μm_eV": 1.71, "onset_above_band_gap_eV": 0.35, "onset_of_direct_absorption_at_10_per_μm_eV": 2.4, "direct_absorption_at_589_nm_per_μm": 5.8, "efficiency_of_an_ideal_solar_cell_0.5_μm_thick_by_direct_absorption_percent": 21.4}, "ground_state": {"method": "r²SCAN+U", "program": "dft", "energy_above_hull_meV_per_atom": 23, "magnetic_order": "ferrimagnetic"}, "notes_on_the_results": {"notes": ["Every transition is moved up by 0.73 eV, which makes the least direct gap 1.65 eV, as in HSE06. The band gap in HSE06 is 1.36 eV, and without a phonon or the flip of a spin nothing is absorbed between the two.", "The transition across r²SCAN+U's least direct gap, at Γ, is forbidden or nearly so: its Kane energy 2|p|²/m is under 0.01 eV. No transition at that point up to 3.0 eV higher has a mean Kane energy of 1 eV.", "Some polarisation reaches 1 per μm at 1.67 eV, and at 1.90 eV all of them do, a spread of 0.23 eV. The first polarisation lies at 15° from b and the last nearly perpendicular to the ab plane, 83° apart.", "Up to 9 eV, the mean ε₂, smoothed by 0.1 eV, has peaks of 3.1 at 2.6 eV and 3.2 at 6.3 eV.", "Light of 589 nm lies above the direct gap, so the index there is the real part of a complex one, which we haven't tested and which can change fast with the wavelength. The mean index doesn't rise from 656 nm to 486, where it is 2.52 and 2.40, so it has no Abbe number.", "Sunlight (AM1.5G) offers 34.4 mA/cm² above the band gap of 1.36 eV, of which a film 500 nm thick on a mirror, with no reflection at its front, absorbs 22.2 by direct transitions. With only the radiative loss of a perfect absorber with that gap, a film's efficiency would be 21.4%.", "The remaining notes are on the crystal's structure and ground state.", "The crystal's structure is within 0.1 Å of space group I4_1/a.", "The crystal's relaxation began in space group Fd-3m with 16 atoms in the primitive cell, and didn't keep that symmetry.", "The crystal lies 23 meV per atom above another structure of this formula, one from the Materials Project in space group C2/c.", "Against the structure on which the magnetic orders were first compared, the lowest one's relaxation strains the crystal by up to 1.2% and shifts atoms by up to 0.08 Å."]}, "run_times": {"this_property": ["HSE06 single point with band energies (16 atoms, 60 k-points, bands at 7 k-points, spin-polarised): 66 s on 16 vCPUs (AMD EPYC).", "r²SCAN+U single point with independent-particle optics (16 atoms, 300 k-points, 114 bands, k·p interpolation between the k-points, spin-polarised): 79 s on 16 vCPUs (AMD EPYC).", "r²SCAN+U single point with independent-particle optics (16 atoms, 300 k-points, 1 k-point for the optics, 40 empty bands, spin-polarised): 71 s on 16 vCPUs (AMD EPYC).", "Together these used 58 vCPU-minutes."]}}